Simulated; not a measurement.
{"formula": "CeZrSe4", "space_group": "C2/m", "property": "spin–orbit splittings at the band edges", "method": {"name": "r²SCAN with spin–orbit coupling", "program": "dft", "known_error": "In our tests on 11 semiconductors with no atom heavier than tellurium, r²SCAN's split-off energies were typically 5% under the measured ones (in Carrier and Wei, arXiv:cond-mat/0403409), while its gaps are usually too narrow, and its spin splittings have had only one test against measurement (Sakano et al., arXiv:1205.3005)."}, "notes": ["The bands, and so the gap, were made self-consistent with spin–orbit coupling, with no atom moved.", "The crystal has an inversion, which with time reversal keeps every level twofold, so no band's spins are split.", "Coordinates of k are in the reciprocal axes of the conventional cell.", "The remaining notes are on the crystal's structure and ground state.", "r²SCAN leaves the 4f electron of trivalent Ce at the Fermi level, which can make an insulator a metal. A partly filled 4f shell has several states in r²SCAN, and a calculation can end in one that is up to 0.1 eV per atom above the lowest."], "caution": "The crystal's structure or ground state is in some doubt; see the notes after the results.", "structure": {"cell": {"a": 12.551, "b": 3.994, "c": 6.986, "beta": 101.09}, "sites": [["Ce", "2a", 0, 0, 0], ["Zr", "2d", 0, 0.5, 0.5], ["Se", "4i", 0.1219, 0, 0.3885], ["Se", "4i", 0.3749, 0, 0.1433]], "relaxed_in": "r²SCAN+rVV10", "starting_structure": "a calculated one from the Alexandria database"}, "values": {"r²SCAN_gap_without_the_coupling_eV": 0.74, "r²SCAN_gap_with_the_coupling_eV": 0.67, "valence_top_at": "near k = (0.17, 0, −0.32)", "conduction_bottom_at": "zone-boundary point k = (1, 0, −0.5)", "valence_spin_splitting_meV": 0, "valence_spin_splitting_coefficient_α_eV_Å": 0, "conduction_spin_splitting_meV": 0, "conduction_spin_splitting_coefficient_α_eV_Å": 0}, "ground_state": {"method": "r²SCAN+rVV10", "program": "dft", "energy_above_hull_meV_per_atom": 130, "magnetic_order": "none"}, "notes_on_the_results": {"notes": ["Without the coupling, neither edge is a threefold level that lies clear of the other bands, so no split-off energy is given.", "The remaining notes are on the crystal's structure and ground state.", "At its size, the gap in r²SCAN+rVV10 is typically 20 to 40% too narrow, by our tests, and can be under half the real one.", "Its Ce comes out tetravalent, with no moment, which is doubtful in a compound without N, O, F or Cl: in our tests Ce was trivalent in all 30 such compounds that had a gap and a measured structure, though most of their formulas ask for that. So the real crystal, if it exists, may have moments on Ce, and then a narrower gap or none, whatever the method's usual error."]}, "run_times": {"this_property": ["r²SCAN single point, 2 runs (6 atoms): 6 s (60 k-points) and 18 s (240 k-points) on 4 vCPUs (Intel Xeon).", "r²SCAN single point with band energies (6 atoms, 128 k-points, bands at 227 k-points): 8 s on 16 vCPUs (Intel Xeon).", "r²SCAN single point with band energies, 2 runs (6 atoms, 128 k-points): 19 s (bands at 31 k-points) and 20 s (bands at 30 k-points) on 4 vCPUs (Intel Xeon).", "r²SCAN+SOC single point with band energies (6 atoms, 96 k-points, with a search for the band edges over many further k-points): 11 s on 16 vCPUs (Intel Xeon).", "Together these used 9.3 vCPU-minutes."]}}